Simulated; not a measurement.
{"formula": "Si", "crystal": "Si", "space_group": "Fd-3m", "property": "how much a point defect lowers the lattice thermal conductivity", "of": {"defect": "Cd on Si's site", "site": "8a (0.125, 0.125, 0.125)", "charge": 0, "unpaired_electrons": 0, "masses_amu": {"Cd": 112.4, "Si": 28.1}, "1e20_per_cm3_as_percent_of_the_atoms": 0.2}, "method": {"programs": "VASP 6.6.1, with our own scripts for the relaxations and force constants", "steps": ["The defect's spin and starting structure were taken from a separate search of ours in VASP, among several structures.", "The aim was to relax it in r²SCAN in supercells of 64 and 216 sites, and in HSE06 and PBEsol in 64, and to take its force constants from moving the nearby atoms by ±0.02 Å, for its scattering of phonons. The runs have a cutoff of 420 eV and one k-point, away from Γ, but for r²SCAN's relaxation in the small supercell, which has 4 symmetric ones."], "sites_in_the_supercells": {"small": 64, "large": 216}}, "no_result": "Relaxed in r²SCAN, in the small supercell with 4 symmetric k-points, its highest filled level lies only 0.08 eV below the lowest empty one of that spin. Its vibrations would then mix those levels, which force constants don't describe.", "structure": {"host": {"cell_in_Å": {"r²SCAN": {"a": 5.44}, "HSE06": {"a": 5.432}, "PBEsol": {"a": 5.436}}, "sites_in_r²SCAN": [["Si", "8a", 0.125, 0.125, 0.125]], "origin_choice": 2, "starting_structure": "a measured one from the Crystallography Open Database"}}, "run_times": ["r²SCAN relaxation in VASP (64 atoms): 1,076 s on 32 vCPUs (AMD EPYC)."]}